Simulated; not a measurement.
{"formula": "In3NpBr7", "space_group": "Cm", "property": "magnetic ground state among collinear orders", "method": {"name": "r²SCAN+rVV10", "program": "dft", "known_error": "On compounds of Ce, Yb and the actinides in our tests, it told rightly whether a magnet has a net moment or is an antiferromagnet in 29 of 41, and gave moments to 30 of 43 that have no magnetic order."}, "notes": ["The moments are spins alone, and a site's is that within a sphere whose radius is about 0.4 of its atom's shortest bond.", "A label such as In1 counts that element's sites, in the structure's order.", "The values with spin–orbit coupling rest on a further run, with no atom moved and the spins started along c. All the others leave it out. A small change in an actinide's spin doesn't show that the coupling matters little.", "A partly filled 5f shell has several states in r²SCAN, and a calculation can end in one that is up to 0.1 eV per atom above the lowest, with another gap and another ranking of the magnetic orders.", "The moments on neptunium are the spins alone, without the orbital moment, which opposes the spin and is usually as large or larger. The real moments on neptunium, and their order, may be quite different, or they may vanish.", "r²SCAN puts the filled 5f levels of neptunium too high and the empty ones too low, so the real gap may be much wider than r²SCAN's, as it was by 1.5 to 2 eV in our tests of three dioxides."], "caution": "Some of these results are doubtful; see the notes after them.", "values": {"magnetic_order": "ferromagnetic", "kind_of_order_is_decided_in_this_method": false, "net_moment_μB_per_formula_unit": 3.0, "magnetisation_T": 0.094, "site_moments_μB": {"In1": -0.04, "Np": 3.06, "Br2": -0.03, "Br3": -0.04, "Br4": -0.04}, "with_spin_orbit": {"sizes_of_spin_moments_μB": {"Np": 2.9}, "net_spin_moment_μB_per_formula_unit": 2.88}, "without_it_on_the_same_k_points": {"sizes_of_spin_moments_μB": {"Np": 3.08}, "net_spin_moment_μB_per_formula_unit": 3.0}, "list_of_orders": [{"order": "spins opposed in none of the Np–Np pairs at 7.31 Å and all at 8.50 Å", "energy_meV_per_magnetic_atom": -60}, {"order": "spins opposed in half of the Np–Np pairs at 7.31 Å and half at 8.50 Å", "energy_meV_per_magnetic_atom": -2.3}, {"order": "spins opposed in all of the Np–Np pairs at 7.31 Å and all at 8.50 Å", "energy_meV_per_magnetic_atom": -1.7}, {"order": "spins opposed in all of the Np–Np pairs at 7.31 Å and none at 8.50 Å", "energy_meV_per_magnetic_atom": -1.5}, {"order": "parallel spins", "energy_meV_per_magnetic_atom": 0}]}, "structure": {"cell": {"a": 11.257, "b": 9.341, "c": 9.132, "beta": 128.99}, "sites": [["In", "2a", 0, 0, 0], ["In", "4b", 0.0013, 0.306, 0.4067], ["Np", "2a", 0.4275, 0, 0.8494], ["Br", "2a", 0.0909, 0, 0.4689], ["Br", "2a", 0.2521, 0, -0.0355], ["Br", "2a", 0.6572, 0, 0.8183], ["Br", "4b", 0.1167, 0.3126, 0.1604], ["Br", "4b", 0.3631, 0.2753, 0.6712]], "relaxed_in": "r²SCAN+rVV10", "starting_structure": "a calculated one from the Alexandria database"}, "ground_state": {"method": "r²SCAN+rVV10", "program": "dft", "energy_above_hull_meV_per_atom": 120}, "notes_on_the_results": {"notes": ["By their coarse meshes of k-points, the list's energies can be several meV off.", "The crystal's relaxation moved far from the starting structure.", "The magnetic order is undecided, since the states that were compared may fill their orbitals differently. The values are for the one that ends lowest.", "This is the lowest state found from nine collinear starts. The list's distances and energies, per Np, are from rougher runs with fewer k-points, on the structure relaxed from parallel spins. With the two compared states relaxed and with the full k-points, the best other state lies 48 meV per Np higher.", "The rougher runs and the final ones disagree by far more than their k-points explain, so they probably reached different fillings of the orbitals. So the differences from parallel spins in the list aren't couplings of the spins, and the order is in doubt."]}}